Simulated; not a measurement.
{"formula": "C15H9ClN4O", "space_group": "P-1", "property": "effective masses", "method": {"name": "r²SCAN+rVV10 without spin–orbit coupling or phonons, as the bare bands' conductivity masses, averaged over each edge's carriers at 300 K", "program": "The DFT code and BoltzTraP2 26.3.1", "known_error": "We have no test on crystals of molecules or on bands as narrow as its electrons', whose masses depend strongly on the functional, and whose real carriers often hop as small polarons."}, "notes": ["A carrier's mass is the harmonic mean over directions.", "The distance to the next band is the least at one k-point, among the states within 0.1 eV of the edge.", "A density-of-states mass gives the effective density of states at 300 K, and can lie under the conductivity mass where a band isn't parabolic.", "Values are capped at 50 mₑ. A heavier mass is only rough, and the interpolation's noise can make it far too light.", "Coordinates of k are in the reciprocal axes of the conventional cell.", "The remaining notes are on the crystal's structure and ground state.", "In a crystal of molecules, the gap in r²SCAN+rVV10 was typically 35 to 45% narrower than by G₀W₀ in our tests."], "structure": {"cell": {"a": 7.243, "b": 7.226, "c": 13.15, "alpha": 83.84, "beta": 74.95, "gamma": 77.87}, "sites": [["C", "2i", -0.0069, 0.1207, 0.1261], ["C", "2i", 0.0334, 0.5727, 0.6654], ["C", "2i", 0.0688, 0.2514, 0.4795], ["C", "2i", 0.0992, 0.7788, 0.9495], ["C", "2i", 0.1171, 0.9468, 0.7803], ["C", "2i", 0.1181, 0.3468, 0.3819], ["C", "2i", 0.1245, 0.7622, 0.4707], ["C", "2i", 0.2247, 0.5887, 0.614], ["C", "2i", 0.2179, 0.4318, 0.7633], ["C", "2i", 0.2773, 0.6816, 0.5168], ["C", "2i", 0.3018, 0.7469, 0.9312], ["C", "2i", 0.2975, 0.329, 0.8465], ["C", "2i", 0.3187, 0.9133, 0.7627], ["C", "2i", 0.4125, 0.8144, 0.8375], ["C", "2i", 0.5026, 0.2866, 0.8318], ["H", "2i", 0.0459, 0.0274, 0.7222], ["H", "2i", 0.0605, 0.6462, 0.1033], ["H", "2i", 0.1501, 0.0925, 0.1108], ["H", "2i", 0.1572, 0.836, 0.3938], ["H", "2i", 0.1826, 0.1859, 0.5188], ["H", "2i", 0.2668, 0.3609, 0.3446], ["H", "2i", 0.3719, 0.6708, 0.9909], ["H", "2i", 0.4269, 0.6904, 0.479], ["H", "2i", 0.4304, 0.2088, 0.177], ["O", "2i", 0.3436, 0.4974, 0.677], ["N", "2i", 0.0074, 0.2914, 0.9552], ["N", "2i", 0.0348, 0.4719, 0.761], ["N", "2i", 0.1961, 0.2659, 0.9372], ["N", "2i", 0.3297, 0.7509, 0.1808], ["Cl", "2i", 0.4549, -0.0001, 0.645]], "relaxed_in": "r²SCAN+rVV10", "starting_structure": "a measured one from the Crystallography Open Database"}, "values": {"electron_mass_mₑ": 16, "electron_masses_by_direction_mₑ": {"at 18° from the normal to the ab plane": 6.0, "at 13° from b": "over 50", "at 2° from the normal to the bc plane": "over 50"}, "electron_density_of_states_mass_mₑ": 12, "effective_density_of_conduction_states_at_300_K_per_cm3": 1.1e+21, "conduction_bottom_at": "zone-boundary point k = (0, 0.5, 0)", "distance_to_the_next_conduction_band_eV": 0.08, "hole_mass_mₑ": 2.9, "hole_masses_by_direction_mₑ": {"at 13° from [01−1]": 1.1, "at 19° from [011]": 8.1, "normal to the bc plane": "over 50"}, "hole_density_of_states_mass_mₑ": 6.3, "effective_density_of_valence_states_at_300_K_per_cm3": 3.9e+20, "valence_top_at": "zone-boundary point k = (0, 0.5, 0.5)", "distance_to_the_next_valence_band_eV": 0.07}, "ground_state": {"method": "r²SCAN+rVV10", "program": "dft", "energy_above_hull_meV_per_atom": 340, "magnetic_order": "none"}, "notes_on_the_results": {"notes": ["Electrons, whose edge lies at the zone-boundary point k = (0, 0.5, 0): 6.00 mₑ at 18° from the normal to the ab plane, 57 at 13° from b and 540 at 2° from the normal to the bc plane, with a harmonic mean of 16.1. Their density-of-states mass, with all bands and valleys, is 12.1 mₑ. At the edge's own wavevector, the next band lies 0.21 eV higher. Among the states within 0.1 eV of the edge, that vertical distance falls to about 0.08 eV.", "Holes, whose edge lies at the zone-boundary point k = (0, 0.5, 0.5): 1.09 mₑ at 13° from [01−1], 8.10 at 19° from [011] and 210 normal to the bc plane, with a harmonic mean of 2.87. Their density-of-states mass, with all bands and valleys, is 6.28 mₑ. At the edge's own wavevector, the next band lies 0.41 eV lower. Among the states within 0.1 eV of the edge, that vertical distance falls to about 0.07 eV.", "The remaining notes are on the crystal's structure and ground state.", "Its volume ends 8% smaller than in the measured structure from which it began. The calculation leaves out thermal and zero-point expansion."]}, "run_times": {"this_property": ["r²SCAN+rVV10 single point with band energies, 7 runs (60 atoms, 18 k-points): from 10 s (bands at 1 k-point) to 83 s (bands at 266 k-points) on 16 vCPUs (Intel Xeon), summing to 5.6 min.", "BoltzTraP2, band interpolation and Boltzmann transport (60 atoms, 4 bands, 641 irreducible k-points): 19 s on 4 vCPUs (AMD EPYC).", "Together these used 90 vCPU-minutes."]}}